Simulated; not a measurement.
{"material": "amorphous SiO₂/largely crystalline HfO₂ with an oxide layer of 75% C and 25% Al", "family": "dipole layers between amorphous silica and largely crystalline hafnia", "design": {"dopant": "C", "codopant": "Al", "share": 25}, "added_cations_1e14_per_cm2": {"Al": 1.81, "C": 5.44}, "method": "Learned potentials made this structure. NEP89 quenched the two films, and PET-MAD relaxed them, and then, with every mass set to 25 u, melted the middle of the stack at 5000 K, held it at 3200 K for 4.5 ps, cooled it to 1400 K in 9 ps and then to 100 K, and relaxed it. r²SCAN at 500 eV (PAW, Γ point, dipole correction) then relaxed it for up to 12 steps, towards 0.12 eV/Å. Atoms tagged 0 stayed where the potentials put them, and those tagged 2 moved as one body. The undoped stacks' and crystalline oxides' values were calculated beforehand in the DFT code, with the same PAW files. A threshold shift is the vacuum step of a blank, which is the same stack with a layer of HfO₂, less this stack's. In trials with C alone, no chain of bonds joined the silica to the hafnia in 12 of 16 cells. The shift of such a cell is that of two separate faces with the oxide between them, and not of a bonded gate stack. About half of the carbon was free CO₂.", "check_against_measurements": "This method missed its check: for six elements, differences between mean shifts were 0.32 V off, where 0.25 was allowed and predicting no change gives 0.44. That supports a large change's direction, and not its size. The other quantities are unchecked. Measured with Al alone, in other stacks: +40 mV for each 10¹⁴/cm² (Suarez-Segovia et al., IEEE Electron Device Letters), and +0.12 V for 0.56 nm of its oxide (Zheng et al., IEEE Transactions on Electron Devices, 2022). No measured shift was compared for C.", "limits": "There is no silicon channel, gate metal or fixed charge, and the layer was put at the interface by hand. The potentials have no explicit long-range electrostatics. PET-MAD's energies favour large dipoles more than r²SCAN's do, so it probably exaggerates differences between layers. The slab's free faces can set its gap. The melt's height is fixed by an assumed volume for each oxide, which the added thickness mostly repeats.", "note": "This is one small glass. Its step scatters from glass to glass by 0.6 to 1.2 V, depending on the layer, so only the mean of many is a prediction. A state's shares are as the DFT code divides it among the atoms, and another division would give other shares.", "zero_of_the_shifts": "The blank only adds HfO₂ to HfO₂, which should shift nothing, yet its vacuum step lies 0.26 ± 0.05 V from that of the stack with no layer, for an unknown cause. So the zero of these shifts is unsure by about that much, and those from the blank were mostly more negative than the measured ones.", "threshold_shift_of_all_cells_V": {"mean": -0.354, "standard_error": 0.119, "cells": 121, "mean_from_the_stack_with_no_layer": -0.088}, "r2SCAN": {"vacuum_step_hafnia_less_silica_eV": -2.993, "slab_gap_eV": 3.369, "highest_filled_state_shares": {"O": 0.96, "Si": 0.03, "Hf": 0.0, "C": 0.0, "Al": 0.0}, "lowest_empty_state_shares": {"O": 0.39, "Si": 0.0, "Hf": 0.61, "C": 0.0, "Al": 0.0}, "threshold_shift_V": 2.446, "largest_force_left_eV_per_angstrom": 1.166, "dopants": {"Al": {"effective_coordination_number": 3.94, "oxygen_bond_angstrom": 1.763, "share_of_its_oxygens_on_Si": 0.57, "share_of_its_oxygens_on_Hf": 0.43}, "C": {"effective_coordination_number": 2.28, "oxygen_bond_angstrom": 1.2, "share_of_its_oxygens_on_Si": 0.0, "share_of_its_oxygens_on_Hf": 0.43}}, "Si_O_Si_bridges": 45, "oxygens_on_one_Si": 6, "O_O_bonds": 0}, "structure_from_the_learned_potentials": {"cell_angstrom": [10.5, 10.5, 30.0], "elements": "O O Si Si O O O O O Si O O O Si Si Si O O Si O Si O O Si O Si O Si O O O O O O O Si Si O Si O Si Si Si O O O Si Si O Si O O O O Si O O Si O O O O O O Si O O O O O Si O Hf O O O O Hf Hf Hf O O O O O Hf O Hf O Hf O O O O Hf Hf O O Hf O O O Hf Hf Hf O O O O Hf O O Hf O O Hf Hf O O O O O O O O Hf O Hf O O O O Hf O O O Hf Hf O Hf O O Hf O C O O O O C O O O O O O Al Al O C O C C O O C O", "tags": "01011100010100111110101100111011011000000010000101000001101110110101001122121222111121212111222212121112122211222112112212211112111212212221121211111111111111111111111", "positions_angstrom": [[4.548, 9.423, 6.323], [9.878, 3.437, 9.401], [1.286, 8.733, 8.932], [0.59, 2.435, 9.887], [1.326, 4.108, 15.732], [3.787, 1.202, 10.816], [8.358, 1.677, 8.493], [8.595, 7.397, 7.787], [8.01, 4.345, 7.598], [4.278, 5.609, 10.189], [7.079, 8.586, 5.834], [0.28, 1.288, 10.987], [4.397, 6.359, 8.71], [4.321, 5.8, 7.214], [5.713, 7.846, 12.045], [3.849, 0.135, 12.119], [8.958, 8.636, 10.063], [7.82, 5.011, 12.145], [9.157, 5.753, 11.609], [0.946, 1.65, 8.475], [9.373, 7.324, 9.195], [2.76, 8.645, 8.245], [6.003, 1.572, 9.731], [2.597, 4.202, 14.749], [8.089, 6.135, 5.607], [7.242, 4.876, 6.254], [7.154, 8.686, 11.898], [4.507, 2.274, 9.797], [4.58, 9.096, 12.021], [6.336, 0.711, 5.351], [5.259, 6.693, 10.941], [2.785, 5.689, 10.873], [6.229, 2.314, 7.391], [5.998, 6.736, 13.258], [2.292, 4.62, 13.188], [0.662, 1.818, 6.865], [0.393, 9.435, 6.258], [3.767, 2.085, 8.325], [6.037, 2.273, 5.793], [2.039, 2.406, 6.289], [8.977, 3.139, 8.062], [6.831, 1.205, 8.391], [0.815, 10.365, 11.563], [0.237, 0.528, 5.958], [6.647, 10.227, 7.77], [4.456, 2.57, 5.652], [3.451, 2.866, 6.908], [8.79, 8.623, 11.686], [1.895, 8.942, 5.816], [1.717, 4.704, 11.646], [9.952, 2.892, 6.78], [6.951, 3.549, 5.282], [3.434, 4.455, 7.19], [9.718, 8.455, 5.664], [8.378, 7.651, 6.199], [4.678, 0.962, 13.214], [1.689, 3.382, 10.654], [3.227, 8.516, 6.671], [9.94, 9.698, 12.224], [0.142, 5.104, 11.802], [2.207, 10.449, 12.447], [3.613, 6.975, 6.343], [5.464, 3.95, 13.073], [4.602, 3.939, 10.083], [6.135, 9.835, 6.273], [8.91, 6.016, 10.013], [0.512, 7.299, 9.109], [9.271, 7.214, 12.334], [0.296, 9.447, 7.871], [5.799, 5.492, 6.648], [6.575, 5.155, 13.252], [1.352, 9.468, 10.326], [1.441, 0.136, 23.189], [5.276, 8.89, 22.71], [9.305, 7.076, 20.328], [0.073, 0.14, 24.662], [5.664, 2.684, 15.48], [9.278, 1.886, 24.289], [1.44, 7.136, 23.188], [9.278, 8.884, 24.292], [2.108, 0.396, 17.165], [3.896, 5.345, 18.837], [3.956, 7.061, 20.789], [6.021, 0.119, 20.945], [5.321, 7.139, 24.668], [5.266, 8.731, 20.641], [8.133, 0.136, 24.717], [5.245, 5.416, 20.548], [2.553, 1.886, 22.905], [10.374, 5.459, 20.593], [3.657, 9.104, 19.369], [3.094, 2.634, 14.696], [0.074, 7.139, 24.662], [8.133, 3.636, 24.716], [4.026, 8.884, 24.293], [6.69, 7.136, 23.194], [6.643, 5.405, 19.181], [0.026, 5.392, 22.704], [2.219, 0.045, 19.056], [7.801, 1.886, 22.906], [9.29, 5.324, 18.034], [0.988, 0.202, 20.89], [2.595, 3.675, 19.433], [1.441, 3.636, 23.188], [2.562, 7.117, 19.386], [8.132, 7.135, 24.718], [5.322, 0.138, 24.666], [7.802, 5.387, 22.905], [3.371, 1.463, 19.898], [5.141, 1.991, 20.592], [7.804, 8.885, 22.906], [5.322, 3.638, 24.668], [4.025, 5.385, 24.294], [3.976, 3.757, 20.868], [1.186, 3.582, 21.077], [4.026, 1.885, 24.295], [7.485, 3.671, 19.074], [6.273, 8.572, 18.614], [0.026, 8.89, 22.705], [5.275, 5.391, 22.71], [6.432, 7.2, 21.112], [0.073, 3.637, 24.66], [2.88, 3.637, 24.716], [8.556, 1.66, 19.486], [8.934, 10.121, 20.15], [10.388, 2.062, 20.534], [6.531, 3.578, 21.056], [6.69, 0.135, 23.194], [5.707, 2.647, 18.777], [2.77, 7.38, 17.112], [9.241, 3.838, 20.289], [2.881, 0.136, 24.716], [4.888, 3.866, 16.963], [0.026, 1.891, 22.703], [2.554, 8.886, 22.902], [1.107, 8.692, 19.042], [9.277, 5.386, 24.29], [6.689, 3.636, 23.194], [5.274, 1.891, 22.71], [1.464, 2.221, 16.557], [1.027, 2.166, 18.881], [2.88, 7.136, 24.715], [10.347, 8.714, 20.593], [2.553, 5.386, 22.904], [3.368, 7.699, 16.154], [9.854, 2.399, 16.799], [6.052, 9.617, 16.556], [8.531, 2.187, 14.999], [7.315, 4.889, 14.662], [0.21, 8.657, 15.096], [3.984, 8.031, 15.253], [9.786, 9.211, 15.515], [8.081, 10.466, 18.099], [1.143, 8.086, 14.707], [0.173, 1.511, 14.985], [3.175, 3.031, 17.579], [4.74, 2.531, 13.933], [7.323, 3.384, 15.476], [7.092, 3.914, 17.118], [8.779, 6.212, 17.473], [3.859, 4.924, 15.578], [6.217, 9.14, 17.582], [9.662, 2.016, 15.572], [8.306, 7.1, 16.925], [1.295, 7.157, 21.088], [8.474, 0.366, 19.164], [1.36, 5.397, 19.214]]}, "structure_after_r2SCAN": {"cell_angstrom": [10.5, 10.5, 30.0], "elements": "O O Si Si O O O O O Si O O O Si Si Si O O Si O Si O O Si O Si O Si O O O O O O O Si Si O Si O Si Si Si O O O Si Si O Si O O O O Si O O Si O O O O O O Si O O O O O Si O Hf O O O O Hf Hf Hf O O O O O Hf O Hf O Hf O O O O Hf Hf O O Hf O O O Hf Hf Hf O O O O Hf O O Hf O O Hf Hf O O O O O O O O Hf O Hf O O O O Hf O O O Hf Hf O Hf O O Hf O C O O O O C O O O O O O Al Al O C O C C O O C O", "tags": "01011100010100111110101100111011011000000010000101000001101110110101001122121222111121212111222212121112122211222112112212211112111212212221121211111111111111111111111", "positions_angstrom": [[4.548, 9.423, 6.323], [9.871, 3.447, 9.403], [1.286, 8.733, 8.932], [0.586, 2.448, 9.871], [1.432, 4.333, 15.576], [3.768, 1.232, 10.796], [8.358, 1.677, 8.493], [8.595, 7.397, 7.787], [8.01, 4.345, 7.598], [4.261, 5.62, 10.162], [7.079, 8.586, 5.834], [0.284, 1.314, 10.981], [4.397, 6.359, 8.71], [4.321, 5.8, 7.214], [5.692, 7.891, 11.999], [3.829, 0.156, 12.075], [8.962, 8.661, 10.042], [7.835, 5.069, 12.208], [9.15, 5.803, 11.606], [0.946, 1.65, 8.475], [9.373, 7.339, 9.184], [2.76, 8.645, 8.245], [6.003, 1.594, 9.733], [2.695, 4.416, 14.572], [8.089, 6.135, 5.607], [7.242, 4.876, 6.254], [7.139, 8.71, 11.858], [4.508, 2.294, 9.779], [4.569, 9.131, 11.966], [6.336, 0.711, 5.351], [5.234, 6.69, 10.952], [2.729, 5.751, 10.727], [6.229, 2.314, 7.391], [5.969, 6.82, 13.25], [2.356, 4.815, 13.049], [0.662, 1.818, 6.865], [0.393, 9.435, 6.258], [3.767, 2.085, 8.325], [6.037, 2.273, 5.793], [2.039, 2.406, 6.289], [8.977, 3.139, 8.062], [6.831, 1.205, 8.391], [0.802, 10.391, 11.552], [0.237, 0.528, 5.958], [6.647, 10.227, 7.77], [4.456, 2.57, 5.652], [3.451, 2.866, 6.908], [8.777, 8.666, 11.654], [1.895, 8.942, 5.816], [1.698, 4.778, 11.542], [9.952, 2.892, 6.78], [6.951, 3.549, 5.282], [3.434, 4.455, 7.19], [9.718, 8.455, 5.664], [8.378, 7.651, 6.199], [4.655, 0.982, 13.18], [1.678, 3.413, 10.63], [3.227, 8.516, 6.671], [9.91, 9.746, 12.209], [0.126, 5.14, 11.784], [2.201, 10.463, 12.432], [3.613, 6.975, 6.343], [5.452, 4.026, 12.942], [4.585, 3.955, 10.085], [6.135, 9.835, 6.273], [8.879, 6.048, 10.021], [0.512, 7.299, 9.109], [9.266, 7.266, 12.319], [0.296, 9.447, 7.871], [5.799, 5.492, 6.648], [6.523, 5.245, 13.221], [1.331, 9.473, 10.33], [1.267, 0.354, 22.723], [5.101, 9.109, 22.244], [9.112, 7.274, 19.877], [-0.102, 0.358, 24.196], [5.729, 2.717, 15.286], [9.104, 2.104, 23.824], [1.266, 7.354, 22.722], [9.104, 9.103, 23.826], [2.209, 0.557, 16.715], [3.6, 5.726, 18.496], [3.798, 7.303, 20.426], [5.91, 0.294, 20.543], [5.147, 7.357, 24.202], [5.126, 8.925, 20.164], [7.958, 0.354, 24.252], [5.048, 5.618, 20.04], [2.378, 2.104, 22.44], [10.207, 5.699, 20.135], [3.505, 9.257, 18.922], [3.117, 2.802, 14.497], [-0.101, 7.357, 24.197], [7.958, 3.855, 24.251], [3.851, 9.103, 23.827], [6.515, 7.355, 22.728], [6.12, 5.23, 18.314], [-0.149, 5.61, 22.239], [2.078, 0.204, 18.595], [7.626, 2.105, 22.44], [9.14, 5.75, 17.527], [0.702, 0.397, 20.404], [2.412, 4.01, 18.895], [1.266, 3.855, 22.723], [2.416, 7.357, 18.977], [7.958, 7.354, 24.253], [5.147, 0.356, 24.201], [7.627, 5.606, 22.439], [3.236, 1.456, 19.62], [4.959, 2.132, 20.141], [7.629, 9.104, 22.44], [5.147, 3.856, 24.202], [3.85, 5.604, 23.828], [3.831, 3.947, 20.299], [1.07, 3.84, 20.616], [3.851, 2.103, 23.829], [7.412, 3.668, 18.735], [6.097, 8.686, 18.124], [-0.148, 9.109, 22.24], [5.1, 5.609, 22.245], [6.284, 7.346, 20.578], [-0.102, 3.856, 24.195], [2.706, 3.855, 24.251], [8.494, 1.717, 19.21], [8.679, 10.01, 19.253], [10.339, 2.291, 20.053], [6.364, 3.863, 20.614], [6.516, 0.354, 22.729], [5.689, 2.597, 18.384], [2.635, 7.63, 16.699], [9.138, 4.033, 19.82], [2.706, 0.354, 24.251], [5.084, 4.024, 16.727], [-0.149, 2.109, 22.238], [2.38, 9.105, 22.436], [0.927, 8.912, 18.58], [9.103, 5.604, 23.825], [6.515, 3.855, 22.728], [5.1, 2.11, 22.244], [1.596, 2.347, 16.046], [1.009, 2.36, 18.419], [2.705, 7.354, 24.25], [10.131, 8.932, 20.095], [2.378, 5.605, 22.438], [2.998, 7.869, 15.606], [9.991, 2.257, 16.259], [5.913, 9.384, 15.918], [8.722, 2.367, 14.41], [7.138, 4.949, 14.697], [-0.419, 9.203, 15.104], [3.356, 8.107, 14.538], [9.178, 9.877, 15.359], [7.428, 10.981, 17.682], [0.479, 8.507, 14.886], [0.399, 1.776, 14.3], [3.288, 3.238, 17.27], [4.764, 2.594, 13.776], [7.424, 3.31, 15.188], [7.476, 3.625, 16.862], [8.54, 6.504, 16.857], [3.988, 5.088, 15.342], [6.039, 9.11, 17.028], [9.858, 2.113, 14.959], [7.998, 7.312, 16.241], [1.108, 7.38, 20.632], [8.149, 0.536, 18.633], [1.122, 5.664, 18.71]]}, "run_times": ["melt and quench of 2 cells with the learned potential PET-MAD, 64 runs (167 atoms): 2,160 to 5,905 s each on 4 vCPUs (AMD EPYC, Intel Xeon).", "r²SCAN relaxation, 125 runs (167 atoms): 148 to 845 s each on 16 vCPUs (AMD EPYC, Intel Xeon).", "HSE06 single point, 4 runs (167 atoms): 375 to 515 s each on 16 vCPUs (AMD EPYC)."]}